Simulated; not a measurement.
{"material": "PdPb₂ on AlGaAs₂(001)", "family": "metallic compounds on III–V and II–VI semiconductors", "design": {"semiconductor": "AlGaAs2", "face": "(001)", "contact": "PdPb2"}, "name": "PdPb₂ on AlGaAs₂(001)", "semiconductor": "AlGaAs2", "semiconductor_face": "(001)", "contact": "PdPb2", "contact_structure": "relaxed from COD 1524520", "contact_space_group": "I4/mcm", "spin": "none, so any magnetic order is left out", "terminating_element": null, "segregated_element": null, "method": "Periodic cells of alternating semiconductor and contact, each with two interfaces and its own orientation of the contact, which takes the strain. The learned potential PET-MAD chose each cell's endings and arrangement. Our DFT code then relaxed all but the semiconductor's middle in r²SCAN (PAW, 480 eV). A barrier joins r²SCAN's Fermi level to the bulk's HSE06 band edges through the electrostatic potential in that middle, with spin–orbit coupling in the valence edge. It and the interface energy are means of the cell's two interfaces. The interface energy is against the bulk semiconductor and the strained contact, whose strain energy is the learned potential's, at the chemical potentials given, which are in the middle of any range that is left free, and against the pure element for any added atoms. That with no reservoir has each cell at the potentials that favour it least, of those that the two crystals allow with the difference between the two mixed elements held as given. A relaxation has settled once its forces are under 0.12 eV/Å and the next step promises under 0.03 eV, or once they are under 0.35 eV/Å and two steps have gained under 0.03 eV.", "check_against_measurements": {"summary": "This method failed its comparison with measurements on such contacts. Against 47 published barriers of cleanly laid contacts on III–V crystals, nearly all pure metals and two on an antimony-covered face, it was 0.30 eV off (root mean square), and 0.19 eV too low on average. The difference between two contacts on one crystal was 0.22 eV off, which is worse than the 0.17 eV of predicting none, though the difference between two semiconductors under one metal did beat that. These compounds, the ordered alloys and interface energies are unchecked. So these values are this method's, and aren't known to be a real contact's.", "properties": {}}, "notes": ["arsenic's chemical potential is against its layers as r²SCAN relaxed them, which lie much further apart than in grey arsenic", "every interface is clean and at 0 K; the search lets the outer 3 to 4 Å of each crystal mix, which for a reactive metal can take up most or all of the contact, as that may be only 11 Å thick", "the search is short and can miss the lowest arrangement, and the barriers have no image lowering or band bending", "the k-mesh is shifted to leave out the zone's centre, so states at a band's very edge aren't sampled; a negative barrier means that the Fermi level lies in the band, and its size is rough", "VASP supplied the band edges' small steps from the k-mesh to the true extrema, and the spin–orbit shift", "the two mixed elements' chemical potentials differ as the energies of formation of AlAs and GaAs do, or as nearly as the contact allows", "AlGaAs₂ is an ordered crystal, which stands for the alloy with equal parts", "a parent compound's calculated gap is 0.2 to 0.4 eV too narrow, so this crystal's is probably narrower than the real alloy's"], "caution": "Some of these results are doubtful; see the notes after them.", "electron_barrier_eV": 1.09, "hole_barrier_eV": 0.65, "hse06_band_gap_eV": 1.74, "interface_energy_J_per_m2": 0.72, "interface_energy_with_no_reservoir_J_per_m2": 0.98, "values_are": "means over the cells", "cells_without_a_result": 0, "barrier_standard_error_eV": 0.08, "barrier_standard_error_is": "from the 0.14 eV by which such a contact's cells usually scatter", "chemical_potentials_against_the_elements_eV": {"Al": -0.79, "Ga": -0.45, "As": -0.45, "Pd": -0.33, "Pb": -0.17}, "cells": [{"contact_face": "(110)", "contact_strains_percent": [-3.5, -3.9], "area_angstrom2": 80.6, "formula": "Al20As40Ga25Pb26Pd19", "electron_barrier_eV": 1.06, "hole_barrier_eV": 0.68, "interface_energy_J_per_m2": 0.66, "rough_electron_barriers_at_the_semiconductors_upper_and_lower_faces_from_the_field_in_its_middle_eV": [1.14, 0.99], "k_mesh": [6, 2, 1], "largest_force_eV_per_angstrom": 0.094, "relaxation_settled": true, "thickest_mixed_layer_angstrom": 1.4, "contact_atoms": 45, "contact_atoms_over_3.6_angstrom_from_the_semiconductors": 24, "structure_from_the_learned_potential": {"lattice_angstrom": [[4.015, 4.015, 0.0], [-12.044, 8.029, 0.0], [-6.916, 2.774, 36.632]], "species": ["Pb", "Pb", "Pb", "Pb", "Pb", "Pb", "Pb", "Pb", "Pb", "Pd", "Pd", "Pd", "Pd", "Pd", "Pd", "Ga", "Pd", "Ga", "Ga", "Ga", "Ga", "Ga", "As", "As", "As", "As", "As", "Al", "Al", "Al", "Al", "Al", "As", "As", "As", "As", "As", "Ga", "Ga", "Ga", "Ga", "Ga", "As", "As", "As", "As", "As", "Al", "Al", "Al", "Al", "Al", "As", "As", "As", "As", "As", "Ga", "Ga", "Ga", "Ga", "Ga", "As", "As", "As", "As", "As", "Al", "Al", "Al", "Al", "Al", "As", "As", "As", "As", "As", "Ga", "Ga", "Ga", "Ga", "Ga", "As", "As", "As", "As", "As", "Al", "Al", "Al", "Al", "Al", "As", "As", "As", "As", "As", "Ga", "Ga", "Pd", "Ga", "Pb", "Pb", "Ga", "Pd", "Pd", "Pd", "Pd", "Pd", "Pb", "Pb", "Pb", "Pb", "Pb", "Pb", "Pb", "Pb", "Pb", "Pb", "Pb", "Pb", "Pd", "Pd", "Pd", "Pd", "Pd", "Pd", "Pb", "Pb", "Pb"], "cartesian_positions_angstrom": [[-4.473, 4.337, -17.293], [1.019, 3.141, -17.19], [-1.277, 5.163, -17.182], [-6.562, 6.669, -17.162], [-11.859, 8.011, -17.071], [-5.661, 9.696, -16.966], [-3.193, 7.487, -15.362], [-2.104, 2.286, -15.28], [-8.742, 8.973, -15.121], [-3.267, 4.771, -14.804], [2.499, 3.658, -14.693], [-7.925, 6.087, -14.65], [-6.708, 10.989, -14.576], [0.483, 1.762, -14.613], [-0.687, 6.069, -14.482], [-5.427, 5.8, -14.18], [-6.047, 8.214, -14.02], [0.084, 3.955, -13.306], [0.028, 0.188, -12.757], [-4.022, 3.618, -12.709], [-8.036, 7.402, -12.511], [-4.072, 8.795, -12.494], [-1.9, 3.97, -11.509], [1.946, 4.04, -11.465], [-2.029, 8.027, -11.347], [-10.046, 8.063, -11.297], [-6.044, 8.058, -11.212], [-1.992, 2.016, -10.006], [-2.026, 5.942, -10.004], [2.02, 2.097, -9.951], [-5.962, 5.987, -9.869], [-6.082, 10.098, -9.836], [0.001, 6.02, -8.591], [-0.004, 2.015, -8.557], [-8.022, 6.027, -8.517], [-3.966, 5.996, -8.498], [-8.075, 10.07, -8.466], [-0.003, 4.026, -7.131], [-4.003, 3.976, -7.099], [-3.998, 8.027, -7.09], [-0.011, 0.044, -7.075], [-8.034, 8.033, -7.078], [-10.041, 8.03, -5.661], [-1.994, 8.027, -5.668], [-6.014, 8.028, -5.672], [1.989, 4.024, -5.67], [-1.996, 4.009, -5.676], [-6.022, 10.037, -4.256], [-2.007, 6.022, -4.256], [-6.022, 6.022, -4.256], [-10.037, 10.037, -4.256], [-2.007, 2.007, -4.256], [-8.029, 6.022, -2.844], [0.0, 6.022, -2.844], [-4.015, 6.022, -2.844], [-8.029, 10.037, -2.844], [0.0, 2.007, -2.844], [-8.029, 8.029, -1.422], [-4.015, 4.015, -1.422], [-4.015, 8.029, -1.422], [0.0, 0.0, -1.422], [0.0, 4.015, -1.422], [-10.037, 8.029, 0.0], [-2.007, 8.029, 0.0], [-6.022, 8.029, 0.0], [2.007, 4.015, 0.0], [-2.007, 4.015, 0.0], [-6.022, 10.037, 1.411], [-2.007, 6.022, 1.411], [-6.022, 6.022, 1.411], [-10.037, 10.037, 1.411], [-2.007, 2.007, 1.411], [-8.029, 6.022, 2.822], [0.0, 6.022, 2.822], [-4.015, 6.022, 2.822], [-8.029, 10.037, 2.822], [0.0, 2.007, 2.822], [-8.029, 8.029, 4.245], [-4.015, 4.015, 4.245], [-4.015, 8.029, 4.245], [0.0, 0.0, 4.245], [0.0, 4.015, 4.245], [-10.022, 8.018, 5.687], [-2.012, 8.049, 5.693], [-6.025, 7.98, 5.67], [2.008, 4.038, 5.634], [-2.013, 4.014, 5.691], [1.989, 2.059, 7.032], [-6.024, 9.973, 7.057], [-2.036, 1.984, 7.088], [-2.075, 6.038, 7.087], [-5.998, 6.02, 7.162], [-8.036, 10.192, 8.464], [0.01, 1.929, 8.465], [-0.056, 6.03, 8.477], [-8.061, 5.959, 8.552], [-3.998, 5.987, 8.618], [-8.788, 8.094, 9.579], [-0.143, 3.992, 9.754], [-11.336, 8.109, 9.966], [-3.769, 7.98, 10.089], [-3.797, 3.845, 10.597], [-6.588, 9.659, 11.174], [1.315, 2.189, 11.313], [-1.245, 2.875, 11.791], [0.995, 4.602, 11.914], [-9.373, 8.188, 11.988], [-6.222, 4.186, 12.004], [-4.398, 6.442, 12.036], [-7.104, 6.72, 12.52], [-1.643, 5.552, 12.689], [3.625, 4.131, 12.716], [-4.702, 4.685, 14.45], [0.461, 3.274, 14.499], [-6.108, 10.128, 14.485], [-3.927, 7.904, 14.422], [-2.66, 2.393, 14.358], [-9.261, 9.251, 14.567], [-1.669, 5.619, 16.055], [-0.382, 0.254, 16.066], [-7.007, 6.933, 15.927], [-6.324, 4.283, 16.924], [-1.084, 2.965, 16.937], [-7.684, 9.566, 16.954], [-4.321, 6.266, 16.951], [0.963, 4.951, 17.022], [-9.711, 7.602, 16.974], [-4.99, 8.934, 17.919], [-3.686, 3.615, 18.054], [1.613, 2.26, 17.939]]}, "structure_relaxed_in_r2scan": {"lattice_angstrom": [[4.015, 4.015, 0.0], [-12.044, 8.029, 0.0], [-6.903, 2.744, 36.607]], "species": ["Pb", "Pb", "Pb", "Pb", "Pb", "Pb", "Pb", "Pb", "Pb", "Pd", "Pd", "Pd", "Pd", "Pd", "Pd", "Ga", "Pd", "Ga", "Ga", "Ga", "Ga", "Ga", "As", "As", "As", "As", "As", "Al", "Al", "Al", "Al", "Al", "As", "As", "As", "As", "As", "Ga", "Ga", "Ga", "Ga", "Ga", "As", "As", "As", "As", "As", "Al", "Al", "Al", "Al", "Al", "As", "As", "As", "As", "As", "Ga", "Ga", "Ga", "Ga", "Ga", "As", "As", "As", "As", "As", "Al", "Al", "Al", "Al", "Al", "As", "As", "As", "As", "As", "Ga", "Ga", "Ga", "Ga", "Ga", "As", "As", "As", "As", "As", "Al", "Al", "Al", "Al", "Al", "As", "As", "As", "As", "As", "Ga", "Ga", "Pd", "Ga", "Pb", "Pb", "Ga", "Pd", "Pd", "Pd", "Pd", "Pd", "Pb", "Pb", "Pb", "Pb", "Pb", "Pb", "Pb", "Pb", "Pb", "Pb", "Pb", "Pb", "Pd", "Pd", "Pd", "Pd", "Pd", "Pd", "Pb", "Pb", "Pb"], "cartesian_positions_angstrom": [[-4.435, 4.387, -17.332], [0.981, 3.146, -17.174], [-1.233, 5.275, -17.222], [-6.467, 6.705, -17.071], [-11.941, 8.022, -17.1], [-5.575, 9.795, -16.993], [-3.234, 7.523, -15.522], [-2.168, 2.313, -15.352], [-8.862, 8.978, -15.157], [-3.281, 4.82, -14.806], [2.383, 3.69, -14.625], [-7.896, 6.088, -14.474], [-6.845, 10.934, -14.718], [0.397, 1.757, -14.585], [-0.701, 6.022, -14.436], [-5.432, 5.798, -14.087], [-6.0, 8.219, -14.335], [0.08, 3.937, -13.227], [0.073, 0.085, -12.774], [-4.035, 3.656, -12.727], [-7.97, 7.664, -12.592], [-4.13, 8.587, -12.572], [-1.911, 3.967, -11.488], [1.98, 4.008, -11.449], [-2.055, 8.008, -11.335], [-10.016, 8.044, -11.278], [-6.045, 8.06, -11.123], [-1.984, 1.999, -10.006], [-2.013, 5.93, -9.988], [2.022, 2.071, -9.936], [-5.976, 5.969, -9.852], [-6.053, 10.104, -9.799], [0.011, 6.01, -8.576], [-0.004, 2.009, -8.541], [-8.009, 6.027, -8.473], [-3.964, 5.987, -8.491], [-8.068, 10.067, -8.451], [-0.003, 4.018, -7.124], [-4.0, 3.97, -7.097], [-3.998, 8.016, -7.081], [-0.012, 0.04, -7.068], [-8.026, 8.037, -7.061], [-10.042, 8.032, -5.66], [-1.992, 8.023, -5.67], [-6.009, 8.028, -5.665], [1.989, 4.022, -5.67], [-1.997, 4.01, -5.676], [-6.022, 10.037, -4.256], [-2.007, 6.022, -4.256], [-6.022, 6.022, -4.256], [-10.037, 10.037, -4.256], [-2.007, 2.007, -4.256], [-8.029, 6.022, -2.844], [0.0, 6.022, -2.844], [-4.015, 6.022, -2.844], [-8.029, 10.037, -2.844], [0.0, 2.007, -2.844], [-8.029, 8.029, -1.422], [-4.015, 4.015, -1.422], [-4.015, 8.029, -1.422], [0.0, 0.0, -1.422], [0.0, 4.015, -1.422], [-10.037, 8.029, 0.0], [-2.007, 8.029, 0.0], [-6.022, 8.029, 0.0], [2.007, 4.015, 0.0], [-2.007, 4.015, 0.0], [-6.022, 10.037, 1.411], [-2.007, 6.022, 1.411], [-6.022, 6.022, 1.411], [-10.037, 10.037, 1.411], [-2.007, 2.007, 1.411], [-8.029, 6.022, 2.822], [0.0, 6.022, 2.822], [-4.015, 6.022, 2.822], [-8.029, 10.037, 2.822], [0.0, 2.007, 2.822], [-8.029, 8.029, 4.245], [-4.015, 4.015, 4.245], [-4.015, 8.029, 4.245], [0.0, 0.0, 4.245], [0.0, 4.015, 4.245], [-10.026, 8.017, 5.681], [-2.01, 8.056, 5.675], [-6.028, 7.98, 5.656], [2.008, 4.044, 5.628], [-2.011, 4.012, 5.673], [2.002, 2.062, 7.028], [-6.03, 9.966, 7.056], [-2.018, 1.993, 7.088], [-2.062, 6.04, 7.064], [-6.015, 6.023, 7.156], [-8.031, 10.158, 8.46], [0.029, 1.978, 8.453], [-0.044, 6.064, 8.457], [-8.081, 5.942, 8.563], [-3.994, 6.03, 8.568], [-8.838, 8.081, 9.542], [-0.134, 4.044, 9.749], [-11.402, 8.116, 9.976], [-3.811, 7.953, 10.135], [-3.854, 3.934, 10.556], [-6.618, 9.645, 11.178], [1.232, 2.134, 11.345], [-1.356, 2.886, 11.631], [0.979, 4.519, 11.956], [-9.354, 8.178, 11.963], [-6.23, 4.161, 12.014], [-4.41, 6.45, 12.152], [-7.109, 6.692, 12.626], [-1.627, 5.531, 12.721], [3.576, 4.115, 12.788], [-4.697, 4.653, 14.472], [0.455, 3.271, 14.599], [-6.068, 10.115, 14.485], [-3.896, 7.892, 14.501], [-2.618, 2.399, 14.249], [-9.243, 9.244, 14.54], [-1.636, 5.619, 15.98], [-0.365, 0.329, 16.039], [-6.988, 6.908, 15.94], [-6.296, 4.241, 16.92], [-1.112, 3.073, 17.123], [-7.604, 9.561, 16.855], [-4.279, 6.194, 16.985], [1.004, 5.007, 16.94], [-9.694, 7.634, 16.954], [-4.953, 8.932, 17.966], [-3.694, 3.596, 18.17], [1.666, 2.32, 17.872]]}}, {"contact_face": "(101)", "contact_strains_percent": [5.1, -2.7], "area_angstrom2": 96.7, "formula": "Al24As48Ga22Pb42Pd20", "electron_barrier_eV": 1.16, "hole_barrier_eV": 0.58, "interface_energy_J_per_m2": 0.8, "k_mesh": [6, 2, 1], "largest_force_eV_per_angstrom": 0.068, "relaxation_settled": true, "thickest_mixed_layer_angstrom": 0.0, "contact_atoms": 62, "contact_atoms_over_3.6_angstrom_from_the_semiconductors": 45, "structure_from_the_learned_potential": {"lattice_angstrom": [[4.015, 4.015, 0.0], [-12.044, 12.044, 0.0], [-3.986, 4.983, 38.209]], "species": ["Pb", "Pb", "Pb", "Pd", "Pd", "Pd", "Pb", "Pb", "Pb", "Pb", "Pb", "Pd", "Pd", "Pb", "Pb", "Pb", "Pb", "As", "As", "As", "As", "As", "As", "Al", "Al", "Al", "Al", "Al", "Al", "As", "As", "As", "As", "As", "As", "Ga", "Ga", "Ga", "Ga", "Ga", "Ga", "As", "As", "As", "As", "As", "As", "Al", "Al", "Al", "Al", "Al", "Al", "As", "As", "As", "As", "As", "As", "Ga", "Ga", "Ga", "Ga", "Ga", "Ga", "As", "As", "As", "As", "As", "As", "Al", "Al", "Al", "Al", "Al", "Al", "As", "As", "As", "As", "As", "As", "Ga", "Ga", "Ga", "Ga", "Ga", "Ga", "As", "As", "As", "As", "As", "As", "Al", "Al", "Al", "Al", "Al", "Al", "As", "As", "As", "As", "As", "As", "Ga", "Ga", "Ga", "Ga", "Pb", "Pb", "Pd", "Pb", "Pd", "Pb", "Pd", "Pb", "Pb", "Pb", "Pb", "Pb", "Pd", "Pd", "Pd", "Pb", "Pb", "Pb", "Pb", "Pb", "Pb", "Pd", "Pd", "Pd", "Pb", "Pb", "Pb", "Pb", "Pb", "Pb", "Pd", "Pd", "Pd", "Pb", "Pb", "Pb", "Pb", "Pb", "Pb", "Pd", "Pd", "Pd", "Pb", "Pb", "Pb"], "cartesian_positions_angstrom": [[-0.236, 5.4, -16.236], [-6.876, 14.849, -16.055], [-5.671, 8.182, -15.999], [-2.646, 7.452, -15.823], [2.765, 4.687, -15.684], [-8.066, 10.213, -15.457], [-5.406, 11.472, -15.415], [-4.087, 4.856, -15.345], [1.227, 2.17, -15.225], [-1.925, 2.89, -13.85], [-2.94, 9.629, -13.792], [0.495, 4.544, -13.696], [-4.44, 7.252, -13.627], [-8.18, 12.341, -13.375], [-1.793, 6.254, -13.281], [-8.391, 15.616, -13.097], [-7.807, 8.854, -12.937], [-5.537, 7.989, -11.481], [-6.046, 12.062, -11.474], [-10.158, 12.038, -11.419], [1.485, 4.058, -11.399], [-2.708, 4.059, -11.154], [-1.21, 8.044, -11.148], [-5.883, 10.031, -10.071], [1.874, 2.028, -10.032], [-6.053, 14.042, -10.001], [-5.882, 6.11, -9.926], [1.874, 5.979, -9.903], [-1.967, 6.052, -9.766], [-7.975, 10.026, -8.662], [-8.096, 14.057, -8.62], [-3.938, 10.068, -8.573], [-0.075, 1.986, -8.545], [-3.983, 6.113, -8.402], [-0.004, 5.942, -8.36], [-8.03, 12.035, -7.184], [-8.017, 8.077, -7.148], [-8.041, 16.022, -7.131], [-4.011, 4.025, -7.056], [-4.007, 8.121, -7.042], [-0.004, 3.925, -7.022], [-6.024, 12.048, -5.712], [-10.029, 12.035, -5.705], [-2.001, 8.046, -5.641], [-6.038, 8.049, -5.666], [2.027, 3.996, -5.652], [-2.014, 4.004, -5.634], [-6.022, 10.037, -4.256], [-10.037, 10.037, -4.256], [-2.007, 6.022, -4.256], [-6.022, 6.022, -4.256], [2.007, 2.007, -4.256], [-2.007, 2.007, -4.256], [-4.015, 10.037, -2.844], [-8.029, 10.037, -2.844], [0.0, 6.022, -2.844], [-4.015, 6.022, -2.844], [-8.029, 14.051, -2.844], [0.0, 2.007, -2.844], [-8.029, 8.029, -1.422], [-8.029, 12.044, -1.422], [-4.015, 4.015, -1.422], [-4.015, 8.029, -1.422], [0.0, 0.0, -1.422], [0.0, 4.015, -1.422], [-6.022, 12.044, 0.0], [-10.037, 12.044, 0.0], [-2.007, 8.029, 0.0], [-6.022, 8.029, 0.0], [2.007, 4.015, 0.0], [-2.007, 4.015, 0.0], [-6.022, 10.037, 1.411], [-10.037, 10.037, 1.411], [-2.007, 6.022, 1.411], [-6.022, 6.022, 1.411], [2.007, 2.007, 1.411], [-2.007, 2.007, 1.411], [-4.015, 10.037, 2.822], [-8.029, 10.037, 2.822], [0.0, 6.022, 2.822], [-4.015, 6.022, 2.822], [-8.029, 14.051, 2.822], [0.0, 2.007, 2.822], [-8.029, 8.029, 4.245], [-8.029, 12.044, 4.245], [-4.015, 4.015, 4.245], [-4.015, 8.029, 4.245], [0.0, 0.0, 4.245], [0.0, 4.015, 4.245], [-6.02, 12.026, 5.69], [-10.039, 12.08, 5.654], [-2.026, 8.066, 5.678], [-6.016, 7.968, 5.64], [2.013, 3.981, 5.673], [-2.001, 4.017, 5.695], [-5.967, 9.943, 7.032], [-6.079, 14.103, 7.044], [-2.078, 6.068, 7.08], [-1.892, 1.965, 7.083], [-2.061, 10.047, 7.149], [-10.016, 14.042, 7.149], [0.016, 6.07, 8.372], [-8.017, 9.954, 8.362], [-8.016, 14.235, 8.561], [-4.068, 9.948, 8.591], [-4.074, 6.177, 8.599], [0.051, 1.788, 8.667], [-0.641, 3.981, 9.401], [-7.364, 12.068, 9.407], [-3.248, 4.065, 9.526], [-4.631, 12.017, 9.756], [-2.979, 8.202, 10.674], [2.079, 5.289, 11.082], [-4.443, 5.596, 11.196], [-9.135, 10.964, 11.378], [0.555, 2.908, 11.476], [-8.564, 14.256, 11.613], [-6.255, 12.343, 11.635], [-6.565, 7.586, 11.651], [-1.636, 4.852, 11.952], [-5.408, 10.102, 13.116], [-0.294, 7.444, 13.19], [-11.182, 12.721, 13.305], [-2.479, 9.473, 13.505], [-1.412, 2.623, 13.692], [-8.062, 12.09, 13.812], [-3.978, 6.944, 13.896], [1.163, 4.111, 14.136], [-5.448, 13.504, 14.203], [-8.607, 14.328, 15.488], [-7.086, 7.658, 15.356], [-1.911, 4.975, 15.508], [-10.081, 11.816, 15.877], [-4.583, 9.172, 15.767], [0.647, 6.478, 15.882], [-6.923, 11.052, 16.21], [-1.602, 8.473, 16.186], [-0.369, 1.746, 16.291], [-5.651, 13.604, 17.718], [-4.263, 6.935, 17.658], [0.985, 4.254, 17.741], [-6.591, 8.887, 18.074], [-1.291, 6.22, 18.103], [-8.0, 15.558, 18.074], [-4.034, 10.393, 18.39], [-2.756, 3.704, 18.53], [-9.457, 13.04, 18.495], [-7.207, 11.143, 19.854], [-1.845, 8.47, 19.912], [-0.521, 1.822, 19.958], [-4.63, 12.642, 20.26], [-3.294, 5.963, 20.316], [2.018, 3.256, 20.265], [-5.575, 7.9, 20.623], [-0.258, 5.308, 20.74], [-7.009, 14.696, 20.678]]}, "structure_relaxed_in_r2scan": {"lattice_angstrom": [[4.015, 4.015, 0.0], [-12.044, 12.044, 0.0], [-3.977, 4.953, 38.188]], "species": ["Pb", "Pb", "Pb", "Pd", "Pd", "Pd", "Pb", "Pb", "Pb", "Pb", "Pb", "Pd", "Pd", "Pb", "Pb", "Pb", "Pb", "As", "As", "As", "As", "As", "As", "Al", "Al", "Al", "Al", "Al", "Al", "As", "As", "As", "As", "As", "As", "Ga", "Ga", "Ga", "Ga", "Ga", "Ga", "As", "As", "As", "As", "As", "As", "Al", "Al", "Al", "Al", "Al", "Al", "As", "As", "As", "As", "As", "As", "Ga", "Ga", "Ga", "Ga", "Ga", "Ga", "As", "As", "As", "As", "As", "As", "Al", "Al", "Al", "Al", "Al", "Al", "As", "As", "As", "As", "As", "As", "Ga", "Ga", "Ga", "Ga", "Ga", "Ga", "As", "As", "As", "As", "As", "As", "Al", "Al", "Al", "Al", "Al", "Al", "As", "As", "As", "As", "As", "As", "Ga", "Ga", "Ga", "Ga", "Pb", "Pb", "Pd", "Pb", "Pd", "Pb", "Pd", "Pb", "Pb", "Pb", "Pb", "Pb", "Pd", "Pd", "Pd", "Pb", "Pb", "Pb", "Pb", "Pb", "Pb", "Pd", "Pd", "Pd", "Pb", "Pb", "Pb", "Pb", "Pb", "Pb", "Pd", "Pd", "Pd", "Pb", "Pb", "Pb", "Pb", "Pb", "Pb", "Pd", "Pd", "Pd", "Pb", "Pb", "Pb"], "cartesian_positions_angstrom": [[-0.284, 5.42, -16.235], [-6.872, 14.852, -16.0], [-5.684, 8.21, -16.077], [-2.63, 7.475, -15.811], [2.774, 4.684, -15.66], [-8.077, 10.15, -15.457], [-5.427, 11.433, -15.354], [-4.034, 4.832, -15.4], [1.25, 2.175, -15.225], [-1.965, 2.869, -13.826], [-2.971, 9.58, -13.845], [0.397, 4.549, -13.697], [-4.563, 7.247, -13.639], [-8.18, 12.358, -13.38], [-1.836, 6.294, -13.287], [-8.328, 15.624, -13.058], [-7.759, 8.906, -12.891], [-5.501, 8.004, -11.428], [-6.028, 12.051, -11.479], [-10.135, 12.051, -11.39], [1.515, 4.063, -11.424], [-2.739, 4.058, -11.133], [-1.224, 8.033, -11.11], [-5.878, 10.045, -10.052], [1.876, 2.046, -10.027], [-6.052, 14.031, -10.001], [-5.887, 6.112, -9.913], [1.865, 5.974, -9.899], [-1.983, 6.048, -9.748], [-7.975, 10.03, -8.648], [-8.099, 14.058, -8.612], [-3.934, 10.07, -8.553], [-0.08, 1.983, -8.542], [-3.992, 6.105, -8.381], [-0.009, 5.932, -8.351], [-8.035, 12.038, -7.18], [-8.015, 8.078, -7.14], [-8.04, 16.021, -7.13], [-4.012, 4.017, -7.054], [-4.006, 8.12, -7.036], [-0.006, 3.918, -7.02], [-6.027, 12.049, -5.716], [-10.032, 12.037, -5.707], [-2.001, 8.043, -5.642], [-6.037, 8.049, -5.667], [2.026, 3.995, -5.658], [-2.015, 4.003, -5.636], [-6.022, 10.037, -4.256], [-10.037, 10.037, -4.256], [-2.007, 6.022, -4.256], [-6.022, 6.022, -4.256], [2.007, 2.007, -4.256], [-2.007, 2.007, -4.256], [-4.015, 10.037, -2.844], [-8.029, 10.037, -2.844], [0.0, 6.022, -2.844], [-4.015, 6.022, -2.844], [-8.029, 14.051, -2.844], [0.0, 2.007, -2.844], [-8.029, 8.029, -1.422], [-8.029, 12.044, -1.422], [-4.015, 4.015, -1.422], [-4.015, 8.029, -1.422], [0.0, 0.0, -1.422], [0.0, 4.015, -1.422], [-6.022, 12.044, 0.0], [-10.037, 12.044, 0.0], [-2.007, 8.029, 0.0], [-6.022, 8.029, 0.0], [2.007, 4.015, 0.0], [-2.007, 4.015, 0.0], [-6.022, 10.037, 1.411], [-10.037, 10.037, 1.411], [-2.007, 6.022, 1.411], [-6.022, 6.022, 1.411], [2.007, 2.007, 1.411], [-2.007, 2.007, 1.411], [-4.015, 10.037, 2.822], [-8.029, 10.037, 2.822], [0.0, 6.022, 2.822], [-4.015, 6.022, 2.822], [-8.029, 14.051, 2.822], [0.0, 2.007, 2.822], [-8.029, 8.029, 4.245], [-8.029, 12.044, 4.245], [-4.015, 4.015, 4.245], [-4.015, 8.029, 4.245], [0.0, 0.0, 4.245], [0.0, 4.015, 4.245], [-6.021, 12.026, 5.687], [-10.037, 12.077, 5.654], [-2.024, 8.058, 5.672], [-6.018, 7.962, 5.633], [2.007, 3.969, 5.662], [-2.004, 4.018, 5.681], [-5.969, 9.936, 7.029], [-6.085, 14.1, 7.056], [-2.066, 6.062, 7.082], [-1.904, 1.958, 7.057], [-2.072, 10.039, 7.146], [-10.012, 14.036, 7.158], [0.024, 6.069, 8.376], [-8.021, 9.941, 8.359], [-8.017, 14.22, 8.588], [-4.063, 9.913, 8.588], [-4.073, 6.195, 8.571], [0.025, 1.75, 8.608], [-0.614, 3.955, 9.378], [-7.334, 12.052, 9.388], [-3.194, 4.072, 9.49], [-4.624, 11.991, 9.753], [-2.901, 8.194, 10.675], [2.097, 5.353, 11.069], [-4.403, 5.689, 11.117], [-9.063, 10.951, 11.386], [0.544, 2.993, 11.52], [-8.621, 14.3, 11.69], [-6.236, 12.368, 11.623], [-6.532, 7.621, 11.643], [-1.66, 4.855, 11.964], [-5.424, 10.116, 13.124], [-0.33, 7.447, 13.219], [-11.246, 12.737, 13.28], [-2.478, 9.49, 13.487], [-1.454, 2.636, 13.758], [-8.063, 12.146, 13.835], [-3.964, 6.923, 13.886], [1.144, 4.135, 14.152], [-5.443, 13.514, 14.18], [-8.702, 14.383, 15.495], [-7.11, 7.698, 15.341], [-1.964, 4.995, 15.539], [-10.144, 11.844, 15.84], [-4.618, 9.201, 15.736], [0.602, 6.517, 15.915], [-6.912, 11.044, 16.238], [-1.618, 8.493, 16.197], [-0.332, 1.756, 16.322], [-5.675, 13.598, 17.674], [-4.271, 6.93, 17.651], [1.001, 4.246, 17.714], [-6.549, 8.858, 18.089], [-1.263, 6.199, 18.136], [-8.011, 15.527, 18.069], [-3.97, 10.348, 18.403], [-2.72, 3.678, 18.579], [-9.416, 13.006, 18.499], [-7.205, 11.154, 19.838], [-1.834, 8.479, 19.915], [-0.552, 1.82, 20.034], [-4.61, 12.645, 20.203], [-3.258, 5.978, 20.304], [1.979, 3.275, 20.206], [-5.55, 7.884, 20.621], [-0.223, 5.298, 20.754], [-6.984, 14.694, 20.646]]}}, {"contact_face": "(101)", "contact_strains_percent": [6.2, -3.8], "area_angstrom2": 96.7, "formula": "Al24As54Ga24Pb40Pd21", "electron_barrier_eV": 1.05, "hole_barrier_eV": 0.69, "interface_energy_J_per_m2": 0.71, "k_mesh": [4, 4, 1], "largest_force_eV_per_angstrom": 0.045, "relaxation_settled": true, "thickest_mixed_layer_angstrom": 0.0, "contact_atoms": 61, "contact_atoms_over_3.6_angstrom_from_the_semiconductors": 43, "structure_from_the_learned_potential": {"lattice_angstrom": [[4.015, 8.029, 0.0], [-8.029, 8.029, 0.0], [-1.163, 4.453, 39.885]], "species": ["Pb", "Pb", "Pb", "Pd", "Pd", "Pd", "Pb", "Pb", "Pb", "Pb", "Pb", "Pd", "Pd", "Pb", "Pb", "Pd", "Pb", "Pb", "As", "As", "As", "As", "As", "As", "Al", "Al", "Al", "Al", "Al", "Al", "As", "As", "As", "As", "As", "As", "Ga", "Ga", "Ga", "Ga", "Ga", "Ga", "As", "As", "As", "As", "As", "As", "Al", "Al", "Al", "Al", "Al", "Al", "As", "As", "As", "As", "As", "As", "Ga", "Ga", "Ga", "Ga", "Ga", "Ga", "As", "As", "As", "As", "As", "As", "Al", "Al", "Al", "Al", "Al", "Al", "As", "As", "As", "As", "As", "As", "Ga", "Ga", "Ga", "Ga", "Ga", "Ga", "As", "As", "As", "As", "As", "As", "Al", "Al", "Al", "Al", "Al", "Al", "As", "As", "As", "As", "As", "As", "Ga", "Ga", "Ga", "Ga", "Ga", "Ga", "As", "As", "As", "As", "As", "As", "Pb", "Pb", "Pb", "Pd", "Pd", "Pd", "Pb", "Pb", "Pb", "Pb", "Pd", "Pd", "Pd", "Pb", "Pb", "Pb", "Pb", "Pb", "Pb", "Pd", "Pd", "Pd", "Pb", "Pb", "Pb", "Pb", "Pb", "Pb", "Pd", "Pd", "Pd", "Pb", "Pb", "Pb", "Pb", "Pb", "Pb", "Pd", "Pd", "Pd", "Pb", "Pb", "Pb"], "cartesian_positions_angstrom": [[-3.752, 13.557, -16.28], [-1.04, 2.957, -16.257], [-2.24, 8.339, -16.068], [-4.44, 6.349, -15.832], [0.84, 9.088, -15.802], [-6.007, 11.54, -15.72], [-0.723, 11.44, -15.44], [-6.058, 8.706, -15.436], [0.91, 6.188, -15.186], [-2.238, 5.736, -14.026], [-3.777, 10.56, -13.893], [-4.732, 13.165, -13.694], [-2.444, 2.972, -13.683], [-1.931, 13.57, -13.423], [0.439, 3.157, -13.349], [-4.107, 7.787, -13.22], [3.808, 7.921, -13.083], [-0.0, 8.648, -13.087], [-5.694, 12.129, -11.501], [-2.285, 8.044, -11.491], [-5.891, 8.01, -11.415], [-2.804, 3.923, -11.334], [1.875, 8.034, -11.17], [-1.298, 12.036, -11.14], [-5.924, 10.102, -10.075], [-2.13, 6.034, -10.023], [-1.992, 9.966, -9.929], [1.981, 5.947, -9.933], [-5.892, 6.076, -9.852], [1.898, 10.057, -9.836], [0.038, 2.059, -8.64], [-0.074, 5.968, -8.598], [-3.99, 14.05, -8.572], [-4.006, 10.075, -8.535], [-0.057, 9.973, -8.412], [-3.965, 6.074, -8.399], [0.013, 0.03, -7.172], [-0.008, 3.998, -7.126], [-4.014, 12.078, -7.101], [-0.006, 7.943, -7.074], [-3.996, 8.095, -7.047], [-0.014, 12.036, -7.048], [-2.027, 12.049, -5.651], [-6.037, 8.045, -5.68], [1.998, 4.02, -5.681], [2.033, 8.019, -5.693], [-1.996, 4.002, -5.665], [-1.994, 8.028, -5.637], [-2.007, 10.037, -4.256], [-6.022, 6.022, -4.256], [-6.022, 10.037, -4.256], [2.007, 6.022, -4.256], [2.007, 10.037, -4.256], [-2.007, 6.022, -4.256], [0.0, 10.037, -2.844], [-4.015, 6.022, -2.844], [-4.015, 10.037, -2.844], [-4.015, 14.051, -2.844], [0.0, 2.007, -2.844], [0.0, 6.022, -2.844], [0.0, 12.044, -1.422], [-4.015, 8.029, -1.422], [-4.015, 12.044, -1.422], [0.0, 0.0, -1.422], [0.0, 4.015, -1.422], [0.0, 8.029, -1.422], [-2.007, 12.044, 0.0], [-6.022, 8.029, 0.0], [2.007, 4.015, 0.0], [2.007, 8.029, 0.0], [-2.007, 4.015, 0.0], [-2.007, 8.029, 0.0], [-2.007, 10.037, 1.411], [-6.022, 6.022, 1.411], [-6.022, 10.037, 1.411], [2.007, 6.022, 1.411], [2.007, 10.037, 1.411], [-2.007, 6.022, 1.411], [0.0, 10.037, 2.822], [-4.015, 6.022, 2.822], [-4.015, 10.037, 2.822], [-4.015, 14.051, 2.822], [0.0, 2.007, 2.822], [0.0, 6.022, 2.822], [0.0, 12.044, 4.245], [-4.015, 8.029, 4.245], [-4.015, 12.044, 4.245], [0.0, 0.0, 4.245], [0.0, 4.015, 4.245], [0.0, 8.029, 4.245], [-1.999, 12.034, 5.664], [-6.022, 8.048, 5.67], [2.005, 4.011, 5.682], [2.004, 8.028, 5.668], [-2.013, 3.994, 5.678], [-2.003, 8.025, 5.671], [-2.007, 14.055, 7.043], [-2.027, 6.01, 7.071], [1.986, 6.028, 7.079], [-1.975, 10.033, 7.088], [2.001, 10.015, 7.105], [-6.02, 10.041, 7.115], [-4.008, 14.09, 8.452], [-4.041, 6.024, 8.473], [-0.028, 5.972, 8.494], [-3.974, 10.077, 8.493], [-0.016, 2.0, 8.54], [0.011, 9.974, 8.556], [-3.97, 8.048, 9.877], [-3.974, 4.012, 9.895], [-3.995, 12.128, 9.89], [-4.013, 16.037, 9.946], [-0.08, 7.92, 9.976], [-0.033, 4.001, 9.981], [-1.977, 12.13, 11.321], [-5.96, 8.33, 11.337], [2.012, 7.651, 11.384], [-5.995, 12.047, 11.345], [-2.035, 4.112, 11.433], [-2.09, 7.825, 11.469], [0.794, 9.907, 12.712], [-5.053, 6.23, 12.932], [-3.067, 10.136, 12.918], [-5.927, 10.208, 12.918], [2.124, 5.778, 12.965], [-2.276, 5.917, 13.092], [-0.307, 0.515, 13.645], [-0.609, 3.88, 14.422], [-3.614, 13.543, 14.669], [-1.562, 8.152, 14.821], [-5.85, 11.945, 15.089], [1.712, 9.624, 15.364], [-3.894, 6.644, 15.425], [1.334, 6.691, 15.549], [-5.342, 9.123, 15.564], [0.072, 11.892, 15.6], [-2.98, 11.192, 16.955], [-0.218, 0.554, 17.071], [-1.646, 5.862, 17.142], [-4.592, 13.692, 17.376], [-1.829, 3.096, 17.64], [-3.103, 8.431, 17.472], [1.187, 3.702, 17.725], [-0.064, 9.151, 17.796], [-5.613, 6.354, 17.69], [-5.286, 9.342, 19.261], [1.417, 6.71, 19.261], [-3.979, 4.083, 19.341], [-0.813, 4.744, 19.735], [-2.143, 10.123, 19.683], [-3.586, 15.414, 19.663], [-1.015, 1.848, 20.094], [-2.348, 7.255, 20.079], [-3.69, 12.545, 19.996], [1.473, 3.877, 21.417], [0.098, 9.26, 21.528], [-5.293, 6.562, 21.433], [-0.008, 6.394, 21.899], [-1.284, 11.739, 22.028], [-6.718, 9.071, 21.926], [-2.31, 4.427, 22.279], [-3.61, 9.834, 22.211], [3.009, 7.013, 22.26]]}, "structure_relaxed_in_r2scan": {"lattice_angstrom": [[4.015, 8.029, 0.0], [-8.029, 8.029, 0.0], [-1.171, 4.472, 39.899]], "species": ["Pb", "Pb", "Pb", "Pd", "Pd", "Pd", "Pb", "Pb", "Pb", "Pb", "Pb", "Pd", "Pd", "Pb", "Pb", "Pd", "Pb", "Pb", "As", "As", "As", "As", "As", "As", "Al", "Al", "Al", "Al", "Al", "Al", "As", "As", "As", "As", "As", "As", "Ga", "Ga", "Ga", "Ga", "Ga", "Ga", "As", "As", "As", "As", "As", "As", "Al", "Al", "Al", "Al", "Al", "Al", "As", "As", "As", "As", "As", "As", "Ga", "Ga", "Ga", "Ga", "Ga", "Ga", "As", "As", "As", "As", "As", "As", "Al", "Al", "Al", "Al", "Al", "Al", "As", "As", "As", "As", "As", "As", "Ga", "Ga", "Ga", "Ga", "Ga", "Ga", "As", "As", "As", "As", "As", "As", "Al", "Al", "Al", "Al", "Al", "Al", "As", "As", "As", "As", "As", "As", "Ga", "Ga", "Ga", "Ga", "Ga", "Ga", "As", "As", "As", "As", "As", "As", "Pb", "Pb", "Pb", "Pd", "Pd", "Pd", "Pb", "Pb", "Pb", "Pb", "Pd", "Pd", "Pd", "Pb", "Pb", "Pb", "Pb", "Pb", "Pb", "Pd", "Pd", "Pd", "Pb", "Pb", "Pb", "Pb", "Pb", "Pb", "Pd", "Pd", "Pd", "Pb", "Pb", "Pb", "Pb", "Pb", "Pb", "Pd", "Pd", "Pd", "Pb", "Pb", "Pb"], "cartesian_positions_angstrom": [[-3.734, 13.562, -16.254], [-1.042, 2.957, -16.232], [-2.234, 8.315, -16.128], [-4.453, 6.365, -15.843], [0.891, 9.09, -15.783], [-5.993, 11.572, -15.707], [-0.733, 11.418, -15.467], [-6.027, 8.723, -15.409], [0.89, 6.191, -15.213], [-2.257, 5.783, -14.025], [-3.758, 10.551, -13.93], [-4.685, 13.165, -13.645], [-2.461, 3.006, -13.666], [-1.894, 13.559, -13.42], [0.421, 3.194, -13.332], [-4.168, 7.811, -13.162], [3.793, 7.928, -13.082], [-0.008, 8.664, -13.071], [-5.695, 12.117, -11.483], [-2.286, 8.036, -11.488], [-5.954, 7.999, -11.382], [-2.805, 3.923, -11.315], [1.873, 8.028, -11.155], [-1.291, 12.031, -11.127], [-5.919, 10.092, -10.064], [-2.129, 6.026, -10.02], [-1.991, 9.957, -9.923], [1.976, 5.946, -9.93], [-5.916, 6.061, -9.84], [1.911, 10.052, -9.838], [0.044, 2.052, -8.626], [-0.076, 5.969, -8.586], [-4.004, 14.042, -8.55], [-4.002, 10.072, -8.521], [-0.051, 9.969, -8.407], [-3.971, 6.069, -8.396], [0.012, 0.026, -7.165], [-0.008, 3.997, -7.123], [-4.016, 12.072, -7.09], [-0.007, 7.944, -7.072], [-3.993, 8.088, -7.047], [-0.015, 12.034, -7.052], [-2.024, 12.048, -5.653], [-6.036, 8.042, -5.681], [1.995, 4.019, -5.681], [2.031, 8.019, -5.692], [-1.999, 4.003, -5.668], [-1.995, 8.028, -5.638], [-2.007, 10.037, -4.256], [-6.022, 6.022, -4.256], [-6.022, 10.037, -4.256], [2.007, 6.022, -4.256], [2.007, 10.037, -4.256], [-2.007, 6.022, -4.256], [0.0, 10.037, -2.844], [-4.015, 6.022, -2.844], [-4.015, 10.037, -2.844], [-4.015, 14.051, -2.844], [0.0, 2.007, -2.844], [0.0, 6.022, -2.844], [0.0, 12.044, -1.422], [-4.015, 8.029, -1.422], [-4.015, 12.044, -1.422], [0.0, 0.0, -1.422], [0.0, 4.015, -1.422], [0.0, 8.029, -1.422], [-2.007, 12.044, 0.0], [-6.022, 8.029, 0.0], [2.007, 4.015, 0.0], [2.007, 8.029, 0.0], [-2.007, 4.015, 0.0], [-2.007, 8.029, 0.0], [-2.007, 10.037, 1.411], [-6.022, 6.022, 1.411], [-6.022, 10.037, 1.411], [2.007, 6.022, 1.411], [2.007, 10.037, 1.411], [-2.007, 6.022, 1.411], [0.0, 10.037, 2.822], [-4.015, 6.022, 2.822], [-4.015, 10.037, 2.822], [-4.015, 14.051, 2.822], [0.0, 2.007, 2.822], [0.0, 6.022, 2.822], [0.0, 12.044, 4.245], [-4.015, 8.029, 4.245], [-4.015, 12.044, 4.245], [0.0, 0.0, 4.245], [0.0, 4.015, 4.245], [0.0, 8.029, 4.245], [-1.999, 12.038, 5.658], [-6.021, 8.047, 5.664], [2.005, 4.012, 5.677], [2.005, 8.028, 5.661], [-2.012, 3.996, 5.673], [-2.004, 8.026, 5.665], [-2.006, 14.056, 7.048], [-2.027, 6.012, 7.072], [1.988, 6.03, 7.082], [-1.969, 10.035, 7.081], [2.004, 10.014, 7.1], [-6.022, 10.039, 7.112], [-4.008, 14.103, 8.456], [-4.041, 6.024, 8.476], [-0.028, 5.978, 8.493], [-3.971, 10.078, 8.477], [-0.015, 1.989, 8.537], [0.018, 9.97, 8.546], [-3.965, 8.059, 9.873], [-3.973, 4.003, 9.889], [-3.99, 12.125, 9.87], [-4.014, 16.042, 9.972], [-0.072, 7.927, 9.982], [-0.038, 3.996, 9.964], [-1.981, 12.137, 11.285], [-5.946, 8.341, 11.327], [2.001, 7.633, 11.396], [-5.996, 12.047, 11.298], [-2.03, 4.075, 11.413], [-2.082, 7.856, 11.451], [0.787, 9.907, 12.73], [-5.046, 6.231, 12.913], [-3.025, 10.158, 12.919], [-5.891, 10.241, 12.906], [2.104, 5.738, 12.953], [-2.248, 5.929, 13.059], [-0.232, 0.527, 13.636], [-0.595, 3.887, 14.35], [-3.628, 13.518, 14.667], [-1.578, 8.134, 14.832], [-5.872, 11.94, 15.084], [1.793, 9.656, 15.339], [-3.911, 6.618, 15.423], [1.362, 6.753, 15.557], [-5.279, 9.118, 15.551], [0.049, 11.84, 15.626], [-2.972, 11.201, 17.026], [-0.188, 0.568, 17.064], [-1.626, 5.816, 17.094], [-4.579, 13.705, 17.369], [-1.867, 3.065, 17.678], [-3.092, 8.406, 17.477], [1.156, 3.74, 17.702], [-0.096, 9.158, 17.763], [-5.668, 6.372, 17.667], [-5.306, 9.361, 19.253], [1.43, 6.714, 19.255], [-4.03, 4.073, 19.325], [-0.809, 4.756, 19.745], [-2.171, 10.091, 19.716], [-3.616, 15.442, 19.651], [-1.018, 1.866, 20.098], [-2.354, 7.229, 20.06], [-3.694, 12.55, 20.03], [1.468, 3.873, 21.436], [0.108, 9.264, 21.551], [-5.273, 6.586, 21.444], [-0.035, 6.374, 21.949], [-1.313, 11.722, 22.025], [-6.732, 9.06, 21.944], [-2.369, 4.436, 22.27], [-3.651, 9.806, 22.213], [2.995, 7.045, 22.248]]}}], "notes_on_the_results": {"notes": ["in cell 3 the two interfaces together are rich in the semiconductor's anions, as the search could choose among a face's endings and add atoms; a real contact with fewer to draw on could have another barrier", "the search could add or remove atoms at the chemical potentials given, as if from a reservoir, and the interface energy includes what that gained; had the two crystals been their only source, with pure elements left over or the alloy's proportions shifted, the same cells would give 0.98 J/m², or less if those elements reacted in turn", "along (001) this ordered alloy is a stack of pure planes, and the search tried only three of each face's four endings, so which parent compound's layer meets the contact, and a surplus of up to a plane, may come from that limit or from only a slight preference"]}, "run_times": ["structure search with the learned potential PET-MAD, 5 runs (130 to 163 atoms): 541 to 978 s each on 16 vCPUs (AMD EPYC).", "r²SCAN relaxation in our DFT code, 3 runs (130 to 163 atoms): 207 to 363 s each on 16 vCPUs (AMD EPYC, Intel Xeon).", "r²SCAN single point in our DFT code (130 atoms): 891 s on 16 vCPUs (AMD EPYC).", "r²SCAN single point in our DFT code, 2 runs (156 to 163 atoms): 201 to 413 s each on 60 vCPUs (Intel Xeon)."]}